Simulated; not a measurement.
{"property": "how strain changes a point defect's energies", "host": "B2 RuAl", "formula": "RuAl", "defect": "Pd on a site of Ru", "symbol": "Pd_Ru", "method": "Plane-wave PAW DFT, in a supercell of 128 sites with 6×6×6 k-points, Methfessel–Paxton smearing of 0.2 eV and the defect's own symmetry, at 0 K and without vibrations, dispersion or spin–orbit coupling. It started on that site and was rattled and relaxed, and no other site was searched. PBEsol relaxed the atoms to 0.005 eV/Å without strain, and to 0.01 at each strain of the series. r²SCAN and RPBE each moved the atoms again, without strain. Each method has its own lattice and elastic constants, and its cutoff's middle is 390 eV in PBEsol, 450 eV in r²SCAN and 390 eV in RPBE. Each relaxed cell was searched for lower electronic states of that symmetry. A strained one starts from the unstrained structure and magnetic order, so another form may come lower under strain. Dipoles come from the stress less the perfect supercell's, averaged over the defect's own symmetry.", "known_error": "On about 4×4×4 k-points the main method (PBEsol, or RPBE in Fe, Co and Ni) missed 63 measured volumes of solutes and vacancies in elemental metals by just over 25% of their mean size on average, with every clear sign right, which narrowly fails a mark that was set beforehand. It was worst in iron and for both vacancies that were checked, whose contractions came out about twice the measured ones. No compound was checked. The series' departures from straight lines depend on the k-mesh, and are unsure.", "definitions": "Strain and stress are positive in tension. The conventional cell's a lies along x and its b in the plane of x and y, and tensors are listed as xx, yy, zz, yz, xz and xy. The elastic dipole is minus the formation energy's slope in the strain, with the atoms' chemical potentials fixed. The relaxation volume is that energy's slope in the pressure, where 1 Å³ is 6.24 meV/GPa. It's the crystal's change of volume at a fixed number of sites. An atom's listed neighbours are only its nearest, and may leave out bonds that are over about a tenth longer. Under biaxial strain the crystal is a film on the named plane with a free face, and under uniaxial stress a bar along the named direction with free sides, both by linear elasticity.", "notes": [], "host_crystal": {"space_group": "Pm-3m", "a_b_c_Å": {"PBEsol": [2.976, 2.976, 2.976], "r²SCAN": [2.983, 2.983, 2.983], "RPBE": [3.021, 3.021, 3.021]}, "volume_per_atom_Å3": {"PBEsol": 13.18, "r²SCAN": 13.27, "RPBE": 13.79}, "bulk_modulus_GPa": {"PBEsol": 219, "r²SCAN": 221, "RPBE": 194}, "elastic_constants_in_PBEsol_GPa": {"C11": 337, "C12": 160, "C44": 136}}, "structure_in_PBEsol": {"point_group_within_0.04_Å": "m-3m", "in_words": "One Pd has 8 Al at 2.62 Å, and lies on a site of Ru, which in the perfect crystal has 8 neighbours at a mean 2.58 Å.", "nearest_atoms_Å": ["Pd 0.00 0.00 0.00", "Al 1.51 1.51 1.51", "Al -1.51 1.51 1.51", "Al -1.51 -1.51 1.51", "Al 1.51 1.51 -1.51", "Al -1.51 1.51 -1.51", "Al 1.51 -1.51 1.51", "Al -1.51 -1.51 -1.51", "Al 1.51 -1.51 -1.51"]}, "Bader_charges_and_volumes_in_PBEsol": "Pd -1.53 e and 19.7 Å³; the perfect host's Al +1.95 e and 5.3 Å³; the perfect host's Ru -1.95 e and 21.1 Å³", "elastic_dipole_eV": {"PBEsol": [1.2, 1.2, 1.2, 0.0, 0.0, 0.0], "r²SCAN": [1.4, 1.4, 1.4, 0.0, 0.0, 0.0], "RPBE": [1.5, 1.5, 1.5, 0.0, 0.0, 0.0]}, "relaxation_volume_Å3": {"PBEsol": 0.9, "r²SCAN": 1.0, "RPBE": 1.2}, "slopes_of_the_formation_energy": {"meV_per_%_of_biaxial_strain": {"(0 0 1)": {"PBEsol": -13, "r²SCAN": -15, "RPBE": -16}}, "meV_per_%_of_strain_under_uniaxial_stress": {"[1 0 0]": {"PBEsol": -4, "r²SCAN": -5, "RPBE": -5}}}, "agreement_of_the_methods": "Each of the defect's volumes and slopes has 3 methods. Of the 2 that aren't close to zero, they agree on every sign, and their range is a median 21% of the largest size.", "series_in_PBEsol": {"hydrostatic_pressure": {"volume_change_%": [-1.5, 0.0, 1.5], "pressure_GPa": [3.41, 0.0, -3.17], "defect": {"change_in_formation_energy_meV": [18, 0, -19], "mean_distance_from_Pd_to_its_8_nearest_Al_Å": [2.608, 2.622, 2.636]}}, "biaxial_strain_on_(0 0 1)": {"strain_%": [-2.0, -1.0, 0.0, 1.0, 2.0], "stress_GPa": [-7.35, -3.56, 0.0, 3.35, 6.53], "volume_change_per_unit_strain": 1.05, "defect": {"change_in_formation_energy_meV": [31, 14, 0, -11, -17], "mean_distance_from_Pd_to_its_8_nearest_Al_Å": [2.601, 2.612, 2.622, 2.633, 2.643]}}, "uniaxial_stress_along_[1 0 0]": {"strain_%": [-1.0, 0.0, 1.0], "stress_GPa": [-2.4, 0.0, 2.28], "volume_change_per_unit_strain": 0.36, "defect": {"change_in_formation_energy_meV": [5, 0, -4], "mean_distance_from_Pd_to_its_8_nearest_Al_Å": [2.619, 2.622, 2.626]}}}, "run_times": ["PBEsol relaxation, in the DFT code (128 atoms): 22 s on 32 vCPUs (AMD EPYC).", "PBEsol relaxation and search for lower states of the perfect supercell, in the DFT code (128 atoms): 69 s on 32 vCPUs (AMD EPYC).", "PBEsol relaxation and search for lower states, in the DFT code (128 atoms): 1,049 s on 32 vCPUs (Intel Xeon).", "PBEsol relaxations and searches for lower states under strain of the perfect supercell, in the DFT code, 3 runs (128 atoms): 167 to 805 s each on 32 vCPUs (AMD EPYC).", "PBEsol relaxations and searches for lower states under strain, in the DFT code, 3 runs (128 atoms): 933 to 1,553 s each on 32 vCPUs (AMD EPYC, AMD EPYC 9755, Intel Xeon).", "r²SCAN relaxation and search for lower states of the perfect supercell, in the DFT code (128 atoms): 114 s on 32 vCPUs (AMD EPYC).", "r²SCAN relaxation and search for lower states, in the DFT code (128 atoms): 829 s on 32 vCPUs (AMD EPYC 9755).", "RPBE relaxation and search for lower states of the perfect supercell, in the DFT code (128 atoms): 80 s on 32 vCPUs (AMD EPYC).", "RPBE relaxation and search for lower states, in the DFT code (128 atoms): 428 s on 32 vCPUs (AMD EPYC 9755)."]}